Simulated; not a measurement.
{"formula": "Cs3TlV2Br9", "space_group": "C2/m", "property": "refractive index and optical absorption", "method": {"name": "r²SCAN+U+rVV10 by independent particles, moved to HSE06's gap, without excitons, local fields, phonons or spin–orbit coupling", "program": "dft", "known_error": "Our tests don't cover a spectrum that fails its checks."}, "notes": ["HSE06 can hold up moments and open a false gap in a compound that is really a metal, as many with one d electron or a mixed valence are.", "The remaining notes are on the crystal's structure and ground state.", "In our tests on five chlorides and bromides, the gap in r²SCAN with a U was up to 1.5 eV too narrow.", "r²SCAN+U+rVV10 can choose the wrong magnetic order, or give one to a crystal that really has none.", "With a U, an order of the d orbitals can distort a crystal far more than it really does."], "caution": "Some of these results are doubtful; see the notes after them.", "values": {"refractive_index_at_589_nm": null, "onset_of_direct_absorption_at_1_per_μm_eV": null}, "structure": {"cell": {"a": 13.281, "b": 7.751, "c": 9.79, "beta": 90.41}, "sites": [["Cs", "2a", 0, 0, 0], ["Cs", "4i", 0.3326, 0, 0.3357], ["Tl", "2c", 0, 0, 0.5], ["V", "4i", 0.3354, 0, 0.8485], ["Br", "2b", 0, 0.5, 0], ["Br", "4e", 0.25, 0.25, 0], ["Br", "4i", 0.179, 0, 0.6998], ["Br", "8j", 0.0887, 0.2672, 0.3022]], "relaxed_in": "r²SCAN+U+rVV10 (U = 1 eV on V)", "starting_structure": "a calculated one from the Alexandria database"}, "ground_state": {"method": "r²SCAN+U+rVV10", "program": "dft", "energy_above_hull_meV_per_atom": 67, "magnetic_order": "antiferromagnetic"}, "notes_on_the_results": {"notes": ["The unshifted direct gap is under 0.15 eV. The dipoles grow as one over that gap, and a shift doesn't shrink them, so the absorption near the edge can be far too high. So none of the figures in these notes is given as a value.", "Optical spectrum by independent particles, in the DFT code with r²SCAN+U+rVV10, without excitons, local fields, phonons or spin–orbit coupling. Every transition is moved up by 1.51 eV, which makes the least direct gap 1.66 eV, as in HSE06. The band gap in HSE06 is 0.57 eV, and without phonons nothing is absorbed between the two.", "The transition across r²SCAN+U+rVV10's least direct gap is weak: its Kane energy 2|p|²/m is 0.04 eV, as a mean over polarisations. The first one at that point whose mean Kane energy is 1 eV or more lies 2.99 eV higher. But absorption is strong just above that gap, from transitions at other k-points, so this one doesn't describe the edge, which is given no Kane energy.", "Averaged over polarisations, absorption reaches 1 per μm (10⁴ cm⁻¹) at 1.66 eV, which is 1.09 eV above the band gap of 0.57 eV, and 10 per μm at 1.66 eV. At 589 nm (2.10 eV) it is under 0.01 per μm.", "The polarisations' onsets lie close together: their spread, from where one reaches 1 per μm to where all do, is 0.01 eV.", "Up to 9 eV, the mean ε₂, smoothed by 0.1 eV, has peaks of 0.71 at 3.2 eV, 1.8 at 4.5 eV, 2.8 at 4.9 eV and 3.5 at 7.0 eV.", "With the ions held, the mean permittivity is 4.62 in the static limit, for a long-wave index of 2.15 and a birefringence of 0.718. At 589 nm the mean refractive index is 1.32 (0.00 at 35° from a, 1.93 along b and 1.93 at 35° from c), with a birefringence of 1.930. That photon's energy lies above the direct gap, so the index there is the real part of a complex one, and can change fast with the wavelength. The mean index rises by 1.8003 from 656 to 486 nm, for an Abbe number of 0.2, which doesn't count, since the crystal absorbs at or near those wavelengths.", "Sunlight (AM1.5G) offers 63.7 mA/cm² above the band gap of 0.57 eV, of which a film 500 nm thick on a mirror, with no reflection at its front, absorbs 12.6 by direct transitions. With only the radiative loss of a perfect absorber with that gap, the film's efficiency would be 3.1%.", "The shift exceeds the gap that it corrects, so the strength of the absorption near the edge is uncertain. In a magnet one shift for all transitions is crude, and those within an ion's own shell, which colour many such crystals, are missing. With Tl, spin–orbit coupling could lower the edge by anything from almost nothing to about 1.2 eV, and no value from this spectrum is corrected for that. If p, d or f levels of Tl form a band edge, spin–orbit coupling mixes them, which can brighten a weak or forbidden transition, though not one that parity forbids.", "HSE06's run for the gap ends with other moments than the ground state's: the net moment per formula unit goes from 0.00 to 1.00 μB.", "The remaining notes are on the crystal's structure and ground state.", "The crystal's relaxation began in space group P-3m1 with 15 atoms in the primitive cell, and didn't keep that symmetry."]}, "run_times": {"this_property": ["HSE06 single point with band energies, 2 runs (30 atoms, 9 k-points, bands at 6 k-points, spin-polarised): 96 s to 2.7 min each on 32 vCPUs (Intel Xeon).", "PBEsol+U single point, 2 runs (30 atoms, 4 k-points, spin-polarised): 32 to 38 s each on 4 vCPUs (Intel Xeon).", "PBEsol+U search for the lowest filling of the orbitals (30 atoms, 4 k-points, spin-polarised, light settings): 8.9 min on 16 vCPUs (Intel Xeon).", "r²SCAN+U+rVV10 single point with independent-particle optics (30 atoms, 144 k-points, 321 bands, k·p interpolation between the k-points, spin-polarised): 11 min on 16 vCPUs (Intel Xeon).", "r²SCAN+U+rVV10 single point with independent-particle optics (30 atoms, 144 k-points, 1 k-point for the optics, 60 empty bands, spin-polarised): 3.8 min on 16 vCPUs (Intel Xeon).", "Together these used 8.6 vCPU-hours."]}}